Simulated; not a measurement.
{"formula": "Cs2MgGe3Se8", "space_group": "P2_12_12_1", "property": "a calculation that gave no result", "of": "the gap in a hybrid made for molecules, with unscreened exchange at long range", "method": {"name": "a long-range corrected hybrid, starting from the crystal as relaxed in r²SCAN+rVV10", "program": "The DFT code and perhaps", "settings": {"hybrid": "CAM-B3LYP"}, "in_general": "CAM-B3LYP (Yanai et al., 2004) and LC-ωPBE (Vydrov and Scuseria, 2006) lack a crystal's screening. Spin–orbit coupling and zero-point motion are left out. Allowing for those, in our tests CAM-B3LYP's gaps were 1 to 3 eV too wide in semiconductors and main-group oxides, and LC-ωPBE's 4 to 5, reaching 5 and 7 with partly filled d shells. CAM-B3LYP was within about 1 eV in alkali halides and alkaline-earth fluorides. The DFT code gives the levels and the moments. Our own scripts find the band edges, taking levels between the k-mesh's points from a like hybrid of shorter range."}, "notes": ["Its times may leave out other runs that it had begun."], "structure": {"cell": {"a": 7.677, "b": 12.608, "c": 17.796}, "sites": [["Cs", "4a", 0.2292, 0.1865, 0.3487], ["Cs", "4a", 0.243, 0.122, 0.947], ["Mg", "4a", 0.0151, 0.0013, 0.6531], ["Ge", "4a", 0.0136, 0.5252, 0.3459], ["Ge", "4a", 0.2363, 0.5527, 0.6767], ["Ge", "4a", 0.241, 0.5614, 0.0168], ["Se", "4a", -0.0026, 0.4007, 0.4496], ["Se", "4a", 0.0066, 0.9105, 0.2632], ["Se", "4a", 0.0074, 0.1247, 0.7679], ["Se", "4a", 0.0145, 0.1226, 0.5361], ["Se", "4a", 0.2203, 0.3688, 0.6409], ["Se", "4a", 0.2321, 0.1324, 0.151], ["Se", "4a", 0.2342, 0.3774, 0.0512], ["Se", "4a", 0.2397, 0.3703, 0.8427]], "relaxed_in": "r²SCAN+rVV10", "starting_structure": "a measured one from the Crystallography Open Database"}, "notes_on_the_results": {"notes": ["The run of CAM-B3LYP didn't finish."]}, "run_times": {"this_calculation": ["CAM-B3LYP single point (56 atoms, 4 k-points): 14 min on 32 vCPUs (AMD EPYC).", "The DFT code, double-range-separated hybrid single point with band energies, unfinished (56 atoms, 4 k-points, bands at 3 k-points): 10 h on 32 vCPUs (AMD EPYC).", "Together these used 328 vCPU-hours."]}}